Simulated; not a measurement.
{"title": "Zr dissolved in AuAl₂", "series": ["Guests in AuAl₂, on the Al site", "Guests in AuAl₂, on the Au site", "Zr in intermetallic compounds, on a host atom's site"], "method": "Plane-wave PAW DFT in our DFT code, in a neutral periodic cell of the ideal crystal, of fixed size, at 0 K, with no zero-point energy or spin–orbit coupling. The learned potential PET-MAD-S 1.6 proposed starting structures, and gives none of the values. r²SCAN relaxed them with quicker settings: a 2×2×2 k-mesh, a smearing of 0.2 eV, coarser grids, larger cores for a host's late metals, and plane waves that fade out around 390 eV. r²SCAN's energies are single points at those structures, on a 6×6×6 mesh (interpolated from a coarser one) with that cutoff at 450 eV and a search for lower electronic and magnetic states, and are extrapolated from a smearing of 0.1 eV to none. PBEsol, RPBE and optB86b-vdW gave single points on the coarse mesh, with spin only where r²SCAN has moments and with those structures stretched to each one's own lattice, and take r²SCAN's correction for the mesh.", "definitions": "A solution energy is that of putting one guest atom in the crystal, and is positive where that costs energy. The guest comes from hexagonal close-packed Zr. A removed host atom goes to a reservoir at either of two limits. Each is where the host meets that pure element (face-centred cubic Au; face-centred cubic Al) or, if that comes first, where the other element's vacancies cost nothing. Each method has its own limits, which are named as in r²SCAN. These are outer bounds, which ignore antisites, the host's other compounds and any that the guest would form. A relaxation volume is by how much the defect would swell a free crystal, from the cell's pressure. The strain energy is roughly what that swelling would take off the solution energy, and hasn't been taken off. A route's highest saddle includes the making of any vacancy, and so is its activation energy in equilibrium, along its easiest direction. Routes and sites that aren't listed aren't compared, and may be lower.", "known_errors": "These solution energies haven't been checked against measurements. In compounds, activation energies were on average 51% off the measured ones, and 9 of 10 were too high. That misses our mark for the values. In tests, a final mesh 1.6 times as dense moved 9 solution energies by 0.03 eV on average (0.9% of their size, and 0.06 eV at most). Cells of twice the size moved 15 solution energies by 0.05 eV on average (1.4% of their size, and 0.19 eV at most). VASP in our DFT code's place moved 9 solution energies by 0.01 eV on average (0.3% of their size, and 0.03 eV at most).", "doubts": ["Some of these results are doubtful; see the notes after them."], "host": {"name": "AuAl₂", "structure": "fluorite", "space_group": "Fm-3m (225)", "r²SCAN lattice constants, Å": [6.012, 6.012, 6.012], "r²SCAN bulk modulus, GPa": 118, "supercell": "96 sites, at least 12.02 Å from their images", "formation energy, eV per atom": {"r²SCAN": -0.48, "PBEsol": -0.45, "RPBE": -0.42, "optB86b-vdW": -0.44}, "r²SCAN mean Bader charges, e": {"Au": -3.81, "Al": 1.9}, "r²SCAN chemical potentials, in eV from the pure elements'": {"Au-rich": {"Au": 0.0, "Al": -0.73}, "Al-rich": {"Au": -1.45, "Al": 0.0}}}, "sites": {"on the Au site": {"solution energy, eV": {"against pure Au": {"r²SCAN": 3.57, "PBEsol": 3.48, "RPBE": 3.22, "optB86b-vdW": 3.31}, "Au-rich": {"r²SCAN": 3.57, "PBEsol": 3.48, "RPBE": 3.22, "optB86b-vdW": 3.31}, "Al-rich": {"r²SCAN": 2.12, "PBEsol": 2.12, "RPBE": 1.96, "optB86b-vdW": 1.99}}, "agreement": "r²SCAN, PBEsol, RPBE and optB86b-vdW put its value against pure Au from 3.22 to 3.57 eV, a spread of 10% of r²SCAN's value.", "in r²SCAN": {"guest's nearest atoms' distances, Å": {"Al": [2.67, 2.67, 2.67, 2.67, 3.1, 3.1, 3.1, 3.1]}, "guest's Bader charge, e": 0.43, "guest's Bader volume, Å³": 20.6, "guest's moment, μB": 0.0, "relaxation volume, Å³": 8.6, "those distances in the perfect crystal, Å": {"Al": [2.6, 2.6, 2.6, 2.6, 2.6, 2.6, 2.6, 2.6]}, "guest's distance from the site, Å": 1.17, "largest move of a host atom, Å": 0.51, "strain energy of the fixed cell, eV": 0.02, "atoms around the guest (x y z from it, Å)": "Al 1.86 0.43 1.86; Al 1.86 0.43 -1.86; Al -1.86 0.43 1.86; Al -1.86 0.43 -1.86; Al -1.41 -2.37 -1.41; Al -1.41 -2.37 1.41; Al 1.41 -2.37 -1.41; Al 1.41 -2.37 1.41; Au 0.00 1.78 -2.98; Au -2.98 1.78 0.00; Au 0.00 1.78 2.98; Au 2.98 1.78 0.00"}}, "on the Al site": {"solution energy, eV": {"against pure Al": {"r²SCAN": 0.61, "PBEsol": 0.68, "RPBE": 0.61, "optB86b-vdW": 0.68}, "Au-rich": {"r²SCAN": -0.11, "PBEsol": 0.0, "RPBE": -0.02, "optB86b-vdW": 0.02}, "Al-rich": {"r²SCAN": 0.61, "PBEsol": 0.68, "RPBE": 0.61, "optB86b-vdW": 0.68}}, "agreement": "r²SCAN, PBEsol, RPBE and optB86b-vdW put its value against pure Al from 0.61 to 0.68 eV, a spread of 11% of r²SCAN's value.", "in r²SCAN": {"guest's nearest atoms' distances, Å": {"Au": [2.69, 2.69, 2.69, 2.69], "Al": [3.06, 3.06, 3.06, 3.06, 3.06, 3.06]}, "guest's Bader charge, e": 1.68, "guest's Bader volume, Å³": 14.7, "guest's moment, μB": 0.0, "relaxation volume, Å³": 10.4, "those distances in the perfect crystal, Å": {"Au": [2.6, 2.6, 2.6, 2.6], "Al": [3.01, 3.01, 3.01, 3.01, 3.01, 3.01]}, "guest's distance from the site, Å": 0.0, "largest move of a host atom, Å": 0.09, "strain energy of the fixed cell, eV": 0.02, "atoms around the guest (x y z from it, Å)": "Au 1.55 -1.55 -1.55; Au -1.55 1.55 -1.55; Au -1.55 -1.55 1.55; Au 1.55 1.55 1.55; Al 0.00 -3.06 0.00; Al 0.00 0.00 -3.06; Al -3.06 0.00 0.00; Al 3.06 0.00 0.00; Al 0.00 3.06 0.00; Al 0.00 0.00 3.06"}}}, "compared": {"Au-rich": {"lowest of these sites": {"r²SCAN": "Al site", "PBEsol": "Al site", "RPBE": "Al site", "optB86b-vdW": "Al site"}, "each route's highest saddle over the guest on its lowest site, eV": {"by Al vacancies": {"r²SCAN": 1.97, "PBEsol": 1.9, "RPBE": 1.41, "optB86b-vdW": 1.76}}}, "Al-rich": {"lowest of these sites": {"r²SCAN": "Al site", "PBEsol": "Al site", "RPBE": "Al site", "optB86b-vdW": "Al site"}, "each route's highest saddle over the guest on its lowest site, eV": {"by Al vacancies": {"r²SCAN": 2.7, "PBEsol": 2.58, "RPBE": 2.04, "optB86b-vdW": 2.42}}}}, "notes_on_the_results": {"doubts": ["The route by Al vacancies has doubts, which its own record lists."]}, "run_times": ["r²SCAN relaxation of the perfect supercell, in our DFT code (96 atoms): 43 s on 16 vCPUs (AMD EPYC).", "r²SCAN single points at the full cutoff, on the fine mesh with a search for lower electronic states, and on the coarse mesh, in our DFT code, 3 runs (96 atoms): 25 to 27 s each on one H100.", "single points in PBEsol, RPBE, optB86b-vdW, in our DFT code, 3 runs (96 atoms): 11 to 19 s each on one H100.", "relaxations of a reference crystal or molecule in each functional, in our DFT code, 8 runs (1 to 3 atoms): 5 to 15 s each on 8 vCPUs (AMD EPYC, Intel Xeon).", "a search for single sites' forms with the learned potential PET-MAD-S 1.6, which only proposes structures, 2 runs (96 atoms): 63 to 94 s each on 4 vCPUs (AMD EPYC).", "r²SCAN relaxations of one site, in our DFT code, 2 runs (96 atoms): 59 to 86 s each on 8 vCPUs (AMD EPYC 9755)."]}